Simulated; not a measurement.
{"formula": "YPdPtZn", "space_group": "R3m", "property": "relaxed structure and formation energy", "method": {"name": "r²SCAN", "program": "our DFT code", "known_error": "On alloys and other crystals with few anions or none in our tests, it missed measured formation enthalpies by 0.05 eV per atom and volumes by 1.5% on average. Its competing phases and elements may have used any of our builds. Put on one zero, their energies agreed within 0.13 meV per atom in nine of ten, but about one magnetic run in fifty ended in another state."}, "notes": ["A learned potential took the relaxation's first steps, and DFT finished it. No distortion of lower symmetry was looked for, except any that an order of spins or orbitals brings, so the crystal may be unstable against one.", "The values with spin–orbit coupling rest on a further run, with no atom moved. All the others leave it out. In our tests on six compounds, our DFT code and VASP differed by 0.01 eV per atom on average in the coupling's effect on the formation energy.", "The hull is built from a list of measured and predicted phases of these elements, in the same method. Most of those were relaxed by a learned potential and then loosely by DFT, which in a few left the potential's cell as it was.", "In our tests the cohesive energies of 22 transition metals missed by 0.4 eV per atom on average, and a compound carries its elements' errors in proportion.", "The states at the Fermi level are averaged over about 0.1 eV.", "The formation energy is relative to hcp Y (ferromagnetic in r²SCAN, unlike the real metal; the moments lower that metal by about 40 meV per Y atom), fcc Pd (ferromagnetic in r²SCAN, unlike the real metal; the moments lower that metal by about 10 meV per Pd atom), fcc Pt and hcp Zn.", "Our list of phases has no other structure of this formula, so none was compared."], "structure": {"cell": {"a": 4.373, "c": 13.528}, "sites": [["Y", "3a", 0, 0, 0], ["Pd", "3a", 0, 0, 0.2146], ["Pt", "3a", 0, 0, 0.7834], ["Zn", "3a", 0, 0, 0.4935]], "relaxed_in": "r²SCAN", "before_relaxation": {"source": "a calculated one from the Alexandria database", "space_group": "R3m", "cell": {"a": 4.428, "c": 13.454}, "sites": [["Y", "3a", 0, 0, 0], ["Pd", "3a", 0, 0, 0.2168], ["Pt", "3a", 0, 0, 0.7816], ["Zn", "3a", 0, 0, 0.4942]]}}, "values": {"formation_energy_eV_per_atom": -0.893, "energy_above_hull_meV_per_atom": 81, "cohesive_energy_eV_per_atom": 4.74, "band_gap_eV": 0.0, "states_at_fermi_level_per_eV_per_atom": 0.4, "unenhanced_sommerfeld_coefficient_mJ_per_K2_per_mol_of_atoms": 0.94, "density_g_per_cm3": 10.14, "volume_Å3_per_atom": 18.67, "magnetic_order": "none", "formation_energy_with_spin_orbit_eV_per_atom": -0.872, "band_gap_with_spin_orbit_eV": 0.0, "states_at_fermi_level_with_spin_orbit_per_eV_per_atom": 0.42, "dimensions_of_bonding": 3, "is_polar": true, "nearest_neighbours_Å": {"Pt–Zn": 2.59, "Pd–Zn": 2.63, "Y–Pd": 2.9}, "neighbours": {"Y": "4 Pd (1 at 2.90 and 3 at 2.99 Å), 4 Pt (1 at 2.93 and 3 at 2.98 Å) and 6 Zn (3 at 3.33 and 3 at 3.44 Å)", "Pd": "3 Zn at 2.63 Å, 3 Pt at 2.85 Å and 4 Y (1 at 2.90 and 3 at 2.99 Å)", "Pt": "3 Zn at 2.59 Å, 3 Pd at 2.85 Å and 4 Y (1 at 2.93 and 3 at 2.98 Å)", "Zn": "3 Pt at 2.59 Å, 3 Pd at 2.63 Å and 6 Y (3 at 3.33 and 3 at 3.44 Å)"}, "lowest_mixture_of_other_formulas": [{"formula": "PdZn", "space_group": "P4/mmm", "share_of_atoms": 0.5, "formation_energy_eV_per_atom": -0.596, "structure_is_from": "the Materials Project"}, {"formula": "YPt", "space_group": "Pnma", "share_of_atoms": 0.5, "formation_energy_eV_per_atom": -1.351, "structure_is_from": "the Materials Project"}], "energy_above_that_mixture_meV_per_atom": 81}, "notes_on_the_results": {"notes": ["No lower state came from starting with parallel or opposed spins."]}, "run_times": {"relaxation_and_ground_state": ["The learned potential PET-MAD, first guess at the structure, which DFT may not use (4 atoms): 15 s on 4 vCPUs (AMD EPYC).", "Our DFT code, r²SCAN single point, 8 runs: from 9 s (4 atoms, 448 k-points, light settings) to 45 s (8 atoms, 224 k-points, spin-polarised, light settings) on 4 vCPUs (Intel Xeon), summing to 2.3 min.", "Our DFT code, r²SCAN single point (8 atoms, 256 k-points, spin-polarised, light settings): 15 s on 16 vCPUs (Intel Xeon).", "Our DFT code, r²SCAN relaxation (4 atoms, 675 k-points, 6 steps): 19 s on 4 vCPUs (Intel Xeon).", "Our DFT code, r²SCAN relaxation (4 atoms, 2,700 k-points, 5 steps): 17 s on 16 vCPUs (Intel Xeon).", "Our DFT code, r²SCAN single point with band energies (4 atoms, 675 k-points, bands at 292 k-points): 23 s on 4 vCPUs (Intel Xeon).", "Our DFT code, r²SCAN single point with density of states (4 atoms, 1,960 k-points): 46 s on 4 vCPUs (Intel Xeon).", "Our DFT code, r²SCAN+SOC single point with density of states (4 atoms, 1,960 k-points): 26 s on 16 vCPUs (Intel Xeon).", "Together these used 32 vCPU-minutes."]}}